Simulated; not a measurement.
{"formula": "MnCu2Zn", "space_group": "Fm-3m", "property": "relaxed structure and formation energy", "method": {"name": "r²SCAN", "program": "dft", "known_error": "On magnetic metals in our tests, it missed measured formation enthalpies by 0.08 eV per atom and volumes by 2% on average. Its competing phases and elements may have used any of our builds. Put on one zero, their energies agreed within 0.13 meV per atom in nine of ten, but about one magnetic run in fifty ended in another state."}, "notes": ["A learned potential took the relaxation's first steps, and DFT finished it. No distortion of lower symmetry was looked for, except any that an order of spins or orbitals brings, so the crystal may be unstable against one.", "The hull is built from a list of measured and predicted phases of these elements, in the same method. Most of those were relaxed by a learned potential and then loosely by DFT, which in a few left the potential's cell as it was.", "In our tests the cohesive energies of 22 transition metals missed by 0.4 eV per atom on average, and a compound carries its elements' errors in proportion.", "The states at the Fermi level are averaged over about 0.1 eV.", "The formation energy is relative to antiferromagnetic δ-Mn (lower in r²SCAN than its usual form), fcc Cu and hcp Zn.", "r²SCAN can give a metal moments that are too large, or that the real one lacks, and can choose the wrong order."], "values": {"formation_energy_eV_per_atom": -0.078, "energy_above_hull_meV_per_atom": 27, "cohesive_energy_eV_per_atom": 3.2, "band_gap_eV": 0.0, "states_at_fermi_level_per_eV_per_atom": 0.4, "unenhanced_sommerfeld_coefficient_mJ_per_K2_per_mol_of_atoms": 0.95, "density_g_per_cm3": 8.05, "volume_Å3_per_atom": 12.76, "magnetic_order": "ferromagnetic", "kind_of_order_is_decided_in_this_method": true, "net_moment_μB_per_formula_unit": 3.96, "dimensions_of_bonding": 3, "is_polar": false, "nearest_neighbours_Å": {"Cu–Zn": 2.55, "Mn–Cu": 2.55}, "neighbours": {"Mn": "8 Cu at 2.55 Å and 6 Zn at 2.94 Å", "Cu": "4 Zn at 2.55 Å, 4 Mn at 2.55 Å and 6 Cu at 2.94 Å", "Zn": "8 Cu at 2.55 Å and 6 Mn at 2.94 Å"}, "lowest_mixture_of_other_formulas": [{"formula": "Mn2Cu", "space_group": "I4/mmm", "share_of_atoms": 0.375, "formation_energy_eV_per_atom": -0.118, "structure_is_from": "our own calculations"}, {"formula": "Cu3Zn", "space_group": "Pm-3m", "share_of_atoms": 0.368, "formation_energy_eV_per_atom": -0.076, "structure_is_by_analogy": true}, {"formula": "Cu5Zn8", "space_group": "I-43m", "share_of_atoms": 0.257, "formation_energy_eV_per_atom": -0.126, "structure_is_from": "the Materials Project"}], "energy_above_that_mixture_meV_per_atom": 27}, "structure": {"cell": {"a": 5.889}, "sites": [["Mn", "4a", 0, 0, 0], ["Cu", "8c", 0.25, 0.25, 0.25], ["Zn", "4b", 0.5, 0.5, 0.5]], "relaxed_in": "r²SCAN", "before_relaxation": {"source": "a calculated one from the Alexandria database", "space_group": "Fm-3m", "cell": {"a": 5.93}, "sites": [["Mn", "4a", 0, 0, 0], ["Cu", "8c", 0.25, 0.25, 0.25], ["Zn", "4b", 0.5, 0.5, 0.5]]}}, "notes_on_the_results": {"notes": ["Another structure of this formula, one built by analogy in space group P4/mmm, lies 10 meV per atom above the crystal.", "The relaxed crystal is itself among the listed phases, one built by analogy with a form of MnAu₂Zn."]}, "run_times": {"relaxation_and_ground_state": ["The learned potential PET-OMat, first guess at the structure, which DFT may not use (4 atoms): 7 s on 4 vCPUs (Intel Xeon).", "r²SCAN single point, 5 runs (spin-polarised): from 5 s (4 atoms, 6×6×6 k-mesh) to 17 s (8 atoms, 864 k-points) on 4 vCPUs (AMD EPYC), summing to 54 s.", "r²SCAN single point, 2 runs (16 atoms, 256 k-points, spin-polarised, light settings): 10 to 12 s each on 16 vCPUs (AMD EPYC).", "r²SCAN relaxation (4 atoms, 9×9×9 k-mesh, spin-polarised, 5 steps): 9 s on 4 vCPUs (AMD EPYC).", "r²SCAN relaxation, 2 runs (spin-polarised): 8 s (4 atoms, 16×16×16 k-mesh, 4 steps) and 9 s (8 atoms, 392 k-points, 5 steps) on 16 vCPUs (AMD EPYC).", "r²SCAN single point with band energies (4 atoms, 16×16×16 k-mesh, bands at 145 k-points, spin-polarised): 16 s on 4 vCPUs (AMD EPYC).", "Together these used 16 vCPU-minutes."]}}